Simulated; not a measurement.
{"formula": "Mn2Fe(CN)6", "space_group": "P-31m", "property": "Bader charges", "method": {"name": "r²SCAN, with Bader's analysis of the density", "program": "our DFT code", "known_error": "In our tests on over 100 crystals, our DFT code's and VASP's mean charges of an element differed by 0.01 e in the median, and by about 0.3 e at most, in perchlorates, where our DFT code's match a calculation with all the electrons."}, "notes": ["A Bader charge is not an oxidation state: in a salt it's usually smaller, and in an alloy it also counts how the atoms share the space.", "Our own script averages the atoms' charges, and gives any maximum of the density on a bond between two like atoms of a non-metal or metalloid to those atoms.", "The remaining notes are on the crystal's structure and ground state.", "r²SCAN can choose the wrong magnetic order, or give one to a crystal that really has none."], "caution": "The crystal's structure or ground state is in some doubt; see the notes after the results.", "values": {"mean_charges_e": {"Mn": 1.58, "Fe": 1.05, "C": 0.89, "N": -1.6}, "mean_basin_volumes_Å3": {"Mn": 10.4, "Fe": 7.8, "C": 10.1, "N": 17.9}}, "structure": {"cell": {"a": 5.982, "c": 6.433}, "sites": [["Mn", "2c", "1/3", "2/3", 0], ["Fe", "1b", 0, 0, 0.5], ["C", "6k", 0.2445, 0, 0.3215], ["N", "6k", 0.3826, 0, 0.1916]], "relaxed_in": "r²SCAN", "starting_structure": "a calculated one from the Open Quantum Materials Database"}, "ground_state": {"method": "r²SCAN", "program": "our DFT code", "energy_above_hull_meV_per_atom": 191, "magnetic_order": "antiferromagnetic"}, "notes_on_the_results": {"notes": ["The remaining notes are on the crystal's structure and ground state.", "Without a U, the gap in r²SCAN of a compound with moments on an open d shell can be several times too narrow."]}, "run_times": {"this_property": ["Our DFT code, r²SCAN single point with Bader charges (30 atoms, 147 k-points, spin-polarised): 18 s on 16 vCPUs (AMD EPYC)."]}}